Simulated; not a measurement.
{"formula": "C6H9ClN2", "space_group": "P-1", "property": "relaxed structure and formation energy", "method": {"name": "r²SCAN+rVV10", "program": "dft", "known_error": "On molecular and organic crystals with hydrogen in our tests, none with a Hubbard U, it put 14 formation energies 0.1 eV per atom below their measured enthalpies, and made volumes 5% too small, on average. Its competing phases and elements may have used any of our builds. Put on one zero, their energies agreed within 0.13 meV per atom in nine of ten, but about one magnetic run in fifty ended in another state."}, "notes": ["The hull is built from a list of measured and predicted phases of these elements, in the same method. Most of those were relaxed by a learned potential and then loosely by DFT, which in a few left the potential's cell as it was.", "The formation energy leaves out zero-point energy, which matters with so much hydrogen.", "The cohesive energy is relative to free atoms, and not to free molecules.", "An organic compound can lie far above the hull and still keep, since its bonds change only over high barriers.", "The groups are judged by their atoms' distances, and leave out bonds to metals.", "A label such as C1 counts that element's sites, in the structure's order.", "The formation energy is relative to graphite, H₂ molecules, N₂ molecules and Cl₂ molecules.", "In a crystal of molecules, the gap in r²SCAN+rVV10 was typically 35 to 45% narrower than by G₀W₀ in our tests."], "values": {"formation_energy_eV_per_atom": -0.104, "energy_above_hull_meV_per_atom": 248, "cohesive_energy_eV_per_atom": 4.45, "band_gap_eV": 3.92, "gap_is_direct": false, "least_direct_gap_eV": 4.13, "density_g_per_cm3": 1.43, "volume_Å3_per_atom": 9.36, "magnetic_order": "none", "covalent_groups_of_non_metals_per_formula_unit": {"C6H9ClN2": 1}, "dimensions_of_bonding": 0, "is_polar": false, "nearest_neighbours_Å": {"C–H": 1.08, "C–N": 1.34, "N–N": 1.35, "C–Cl": 1.84}, "neighbours": {"C1": "3 H at 1.09 Å and 1 C at 1.49 Å", "C2 and C5": "1 N at 1.34 to 1.36 Å and 2 C at 1.39 to 1.49 Å", "C3": "3 H at 1.09 Å and 1 N at 1.44 Å", "C4": "1 H at 1.08 Å and 2 C at 1.39 and 1.41 Å (C–C–C 105°)", "C6": "2 H at 1.09 Å (110° apart), 1 C at 1.47 Å and 1 Cl at 1.84 Å (C–C–Cl 111°)", "H1, H2, H3, H4, H5, H6, H7, H8 and H9": "1 C at 1.08 to 1.09 Å", "N1": "1 C at 1.34 Å and 1 N at 1.35 Å (C–N–N 106°)", "N2": "1 N at 1.35 Å and 2 C at 1.36 and 1.44 Å", "Cl": "1 C at 1.84 Å"}, "lowest_mixture_of_other_formulas": [{"formula": "NH4Cl", "space_group": "P-43m", "share_of_atoms": 0.333, "formation_energy_eV_per_atom": -0.706, "structure_is_from": "the Materials Project"}, {"formula": "C", "share_of_atoms": 0.306}, {"formula": "NH3", "space_group": "P2_13", "share_of_atoms": 0.222, "formation_energy_eV_per_atom": -0.365, "structure_is_from": "the Materials Project"}, {"formula": "CH4", "space_group": "I-43m", "share_of_atoms": 0.139, "formation_energy_eV_per_atom": -0.258, "structure_is_from": "the Materials Project"}], "energy_above_that_mixture_meV_per_atom": 248}, "measured": ["Measured at an unlisted temperature: a = 6.521 Å, b = 7.311 Å, c = 7.985 Å, α = 88.38°, β = 77.56° and γ = 85.72° (Yang et al., Acta Crystallographica E, 2010; COD 2227554). The relaxed volume is 9.1% smaller. In the measured cell, the relaxed fractional coordinates put every atom but H within 0.20 Å of its measured place, and every H within 0.64 Å. A measured place of H is often rough, above all where it was found with X-rays, which hardly see H and put it too near the atom that it is bonded to.", "Measured: volume 10.30 Å³/atom (296 K, diffraction)."], "structure": {"cell": {"a": 6.38, "b": 7.262, "c": 7.541, "alpha": 86.95, "beta": 76.76, "gamma": 82.26}, "sites": [["C", "2i", 0.055, 0.2189, 0.4233], ["C", "2i", 0.1659, 0.3757, 0.3279], ["C", "2i", 0.1426, 0.7742, 0.0449], ["C", "2i", 0.3755, 0.4188, 0.3226], ["C", "2i", 0.3973, 0.5764, 0.2108], ["C", "2i", 0.4192, 0.315, 0.8452], ["H", "2i", 0.1272, 0.1656, 0.5364], ["H", "2i", 0.019, 0.8718, 0.1291], ["H", "2i", 0.076, 0.7227, 0.9388], ["H", "2i", 0.0713, 0.1035, 0.3318], ["H", "2i", 0.1177, 0.7367, 0.525], ["H", "2i", 0.2727, 0.3884, 0.8108], ["H", "2i", 0.2824, 0.8445, 0.9829], ["H", "2i", 0.3875, 0.2747, 0.9891], ["H", "2i", 0.4953, 0.3464, 0.3905], ["N", "2i", 0.0652, 0.4987, 0.2268], ["N", "2i", 0.2079, 0.6182, 0.1559], ["Cl", "2i", 0.4726, 0.0941, 0.7246]], "relaxed_in": "r²SCAN+rVV10", "before_relaxation": {"source": "a measured one from the Crystallography Open Database", "space_group": "P-1", "cell": {"a": 6.521, "b": 7.311, "c": 7.985, "alpha": 88.38, "beta": 77.56, "gamma": 85.72}, "sites": [["C", "2i", 0.0411, 0.2246, 0.4043], ["C", "2i", 0.16, 0.3784, 0.315], ["C", "2i", 0.1713, 0.7699, 0.0489], ["C", "2i", 0.3653, 0.4224, 0.3159], ["C", "2i", 0.3994, 0.5757, 0.2144], ["C", "2i", 0.4128, 0.3172, 0.8336], ["H", "2i", 0.0518, 0.2198, 0.5224], ["H", "2i", 0.0882, 0.8648, 0.1187], ["H", "2i", 0.0937, 0.7284, 0.9696], ["H", "2i", 0.0991, 0.111, 0.3504], ["H", "2i", 0.1042, 0.756, 0.6024], ["H", "2i", 0.2915, 0.3898, 0.8096], ["H", "2i", 0.2997, 0.8172, 0.9866], ["H", "2i", 0.3859, 0.2907, 0.9557], ["H", "2i", 0.4593, 0.36, 0.3737], ["N", "2i", 0.0716, 0.4983, 0.2188], ["N", "2i", 0.2203, 0.6178, 0.1574], ["Cl", "2i", 0.4465, 0.1044, 0.7177]]}}, "notes_on_the_results": {"notes": ["DFT reaches this structure both by itself and after a learned potential has taken the relaxation's first steps. No distortion of lower symmetry was looked for, except any that an order of spins or orbitals brings, so the crystal may be unstable against one.", "Its volume ends 9% smaller than in the measured structure from which it began. The calculation leaves out thermal and zero-point expansion.", "The strongest bonds, judged by their lengths, form separate C₆H₉N₂Cl groups, and the shortest contact between those is H–N at 2.28 Å. Between atoms other than H it is C–N at 3.23 Å.", "Another structure of this formula, a measured one (COD 7101075) in space group P2_12_12_1, made of separate Cl and C₆H₉N₂ groups, lies 115 meV per atom below the crystal. That structure has a formation energy of −0.219 eV per atom and 9.7 Å³ per atom, and is listed with 72 atoms in its primitive cell. On its own mesh of k-points, that structure's gap is 3.7 eV in r²SCAN+rVV10.", "No moments survive from a start with parallel spins.", "The band gap is indirect, from the zone-boundary point k = (0, 0.5, 0) to the zone-boundary point k = (0.5, 0, 0.5). The least direct gap lies at Γ. Here k is in the reciprocal axes of the conventional cell."]}, "run_times": {"relaxation_and_ground_state": ["The learned potential PET-MAD, first guess at the structure, which DFT may not use (36 atoms): 26 s on 4 vCPUs (AMD EPYC).", "r²SCAN+rVV10 single point, 2 runs (36 atoms, spin-polarised): 8 s (30 k-points) and 9 s (32 k-points) on 16 vCPUs (AMD EPYC).", "r²SCAN+rVV10 relaxation, 5 runs (36 atoms): from 8 s (3×3×3 k-mesh, 4 steps) to 27 s (3×3×3 k-mesh, 14 steps) on 16 vCPUs (AMD EPYC), summing to 85 s.", "r²SCAN+rVV10 single point with band energies, 2 runs (36 atoms, 36 k-points): 9 s (bands at 132 k-points) and 10 s (bands at 52 k-points) on 16 vCPUs (AMD EPYC).", "Together these used 34 vCPU-minutes."]}}